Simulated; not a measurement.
{"step": "SiBr3Cl* → SiBr3* + Cl*", "face": "hexagonal MoSi₂(10-11)", "about": "Part of a network of reactions for the thermal atomic layer deposition of MoSi2 on itself. The slab was cut from the crystal at rev-vdW-DF2's lattice (a = 4.612, c = 6.600 Å), and is 6.8 Å thick, with its lowest 45% of atoms held and Si outermost. In rev-vdW-DF2 it had the lowest surface energy, by only 0.7%, of 24 endings of 6 low-index faces that aren't polar, each in its smallest cell, at chemical potentials midway between those of the film's equilibria with its two neighbouring solids. In rev-vdW-DF2's tests of this slab with Cl, CO and an adatom, a finer k-mesh than the energies' moved an energy of adsorption by up to 0.02 eV (1.5%), a wider cell (where the site was the same) by 0.02 eV (1.3%), and more held layers by 0.03 eV (2.0%), where the percentages are of those energies' mean size. The solid MoSi2 of a cycle's reactions is the usual form, against which this one's static energy is +0.028 eV an atom in rev-vdW-DF2. The film is taken to be this form of the crystal, though it may grow in another, or be amorphous.", "method": "Plane-wave PAW DFT in our DFT code. rev-vdW-DF2 made the structures and vibrations, from starts that learned potentials proposed, and r²SCAN+rVV10, optB88-vdW and RPBE are single points on those structures. optB88-vdW is close kin to rev-vdW-DF2, so their agreement shows little, and RPBE has no dispersion, so it binds large fragments too weakly. A star marks what is adsorbed. Each fragment is alone in its cell on a clean face, where a film that grows is crowded and rough. Energies are electronic, with no zero-point energy unless they say so. The slab is Mo18Si42, with its lowest 27 atoms held, in a cell of 1.07 nm² by 25 Å, with a dipole correction. Its k-mesh is 2×2 shifted for structures and 3×3 for energies, which are extrapolated from a Gaussian smearing of 0.2 eV. Each energy had a search for lower electronic states. rev-vdW-DF2's also tested for a magnet, and the other methods have spin only where it found one. Wavenumbers are with the slab held still, so by the reduced mass the stretch of a bond to one of its atoms is too low, by up to about half where that atom is much the lighter. Reactants and products are each at their lowest found, and apart, from runs that aren't among those timed here. For a metal complex that any cycle doses, a whole silane, H2, O2, O3 and N2O, that is only among the forms in which it lands from the gas. Free molecules and solids were relaxed in rev-vdW-DF2 too, in cells and meshes of their own, and each method has one cutoff for them and the slab. Atoms count as bonded within 1.22 times the sum of their covalent radii plus 0.1 Å, and hollows of different stacking aren't told apart.", "search": "The learned potential PET-MAD began 18 scans and 40 guesses with the bonds half made, and refined the lowest, which it also tried at 24 other places. Another learned potential climbed from 32 copies of the lowest tops. DFT tried 4 of the lowest paths, and a lower one may exist. Moves between sites and conformers are taken to be faster than the step. One calculator jumped between all these structures, which is the likely cause of any warning on its trajectory's energy.", "known_errors": ["Against 15 barriers of small molecules on Ru, Rh, Ir and NiAl, derived from measurements (three are those of functionals that match molecular beams, one of them RPBE), the mean absolute error was 0.41 eV (46% of the mean size) in rev-vdW-DF2, 0.50 (55%) in r²SCAN+rVV10, 0.35 (39%) in optB88-vdW and 0.16 (18%) in RPBE. On average rev-vdW-DF2 put the 7 from the gas 0.56 eV (77%) too low, the 5 splittings on the surface 0.29 eV (31%) too low and the 3 recombinations 0.28 eV (22%) too high. In rev-vdW-DF2, 29 differences between them of over 0.2 eV (0.87 on average) were 58% off, and 86% had the right sign. So rev-vdW-DF2 missed our pass mark (0.2 eV and 25%, with differences under 50% off and 85% right in sign). RPBE met it. Trends between faces are barely tested. No measured case had a halogen, a precursor or a large ligand, or was on Mo or a silicide.", "A random 162 steps were searched again on PET-MAD alone, about three times as hard and from another seed. In rev-vdW-DF2 its top was over 0.1 eV lower (about 14% of a typical barrier) in 24, and that much higher in 11. Only 10 of the lower ones were converged saddles that lead to the products, and those were at most 0.5 eV lower.", "As a test of the program alone, VASP made r²SCAN+rVV10 single points on the same structures for 1099 steps of smaller fragments without spin. Its barriers differed from our DFT code's by a mean 0.004 eV (0.6% of their mean size), and by at most 0.03."], "outcome": "The top is a saddle that was converged on DFT's forces, with a negative curvature along its mode. DFT relaxations from its two sides gave the structures before and after it. Those could stop at 0.05 eV/Å, so either may be a shelf and no true minimum.", "top_above_the_reactants_eV": {"rev-vdW-DF2": 0.83, "r²SCAN+rVV10": 1.0, "optB88-vdW": 0.84, "RPBE": 1.21, "range": "0.38 eV, 39% of their mean size (0.17 eV without RPBE)"}, "top_above_the_free_molecule_eV": {"rev-vdW-DF2": 0.31, "r²SCAN+rVV10": 0.46, "optB88-vdW": 0.19, "RPBE": 1.48, "range": "1.29 eV, 211% of their mean size (0.27 eV without RPBE)", "signs": "agree"}, "reaction_energy_eV": {"rev-vdW-DF2": -0.95, "r²SCAN+rVV10": -1.08, "optB88-vdW": -0.89, "RPBE": -0.21, "range": "0.87 eV, 111% of their mean size (0.19 eV without RPBE)", "signs": "agree"}, "rates": {"about": "By transition-state theory, at kT/h over the highest in free energy of the top and the two sides, with no tunnelling, diffusion or count of equivalent paths. Where two fragments meet, a constant is per site, and is to be multiplied by both coverages. The adsorbate's atoms vibrate harmonically on a rigid slab, with imaginary modes and those under 50 cm⁻¹ raised to that, which understates the entropy of what is loosely bound.", "°C": [200, 300, 400], "forward": {"rev-vdW-DF2_zero_point_change_to_the_top_eV": -0.03, "rev-vdW-DF2_prefactor_over_the_top_at_300_°C_per_s": "5.7e+12", "log10_rate_constant_per_s": {"rev-vdW-DF2": [4.2, 5.7, 6.8], "r²SCAN+rVV10": [2.5, 4.3, 5.6], "optB88-vdW": [4.1, 5.6, 6.7], "RPBE": [0.1, 2.4, 3.9], "range": [4.1, 3.3, 2.9], "range_without_RPBE": [1.7, 1.4, 1.2]}}, "backward": {"rev-vdW-DF2_zero_point_change_to_the_top_eV": -0.02, "rev-vdW-DF2_prefactor_over_the_top_at_300_°C_per_s": "1.6e+13", "log10_rate_constant_per_s": {"rev-vdW-DF2": [-5.7, -2.4, 0.0], "r²SCAN+rVV10": [-8.7, -4.9, -2.2], "optB88-vdW": [-5.1, -1.9, 0.3], "RPBE": [-1.8, 0.9, 2.7], "range": [6.9, 5.8, 4.9], "range_without_RPBE": [3.6, 3.0, 2.5]}}, "from_the_gas": {"about": "Of an ideal gas that is trapped at every collision, and then either leaves or takes this step, on 15 sites a nm².", "collisions_per_site_and_s_at_10_Pa": [4600.0, 4200.0, 3900.0], "log10_chance_per_collision": {"rev-vdW-DF2": [-7.8, -7.1, -6.5], "r²SCAN+rVV10": [-9.4, -8.4, -7.6], "optB88-vdW": [-6.6, -6.1, -5.7], "RPBE": [-20.4, -17.4, -15.3], "range": [13.8, 11.3, 9.6], "range_without_RPBE": [2.8, 2.3, 1.9]}}}, "in_rev-vdW-DF2": {"apart": {"SiBr3Cl*": "no bond to the slab", "SiBr3*": "Si to 1 Si; Br to 1 Mo and 1 Si", "Cl*": "Cl to 1 Mo and 1 Si"}, "along_the_path": {"before": {"eV_against_the_top_on_the_structures_mesh": -0.28, "parting_Cl1–Si2_Å": 2.09, "bonded": "Cl to 1 Mo"}, "top": {"eV_against_the_top_on_the_structures_mesh": 0.0, "parting_Cl1–Si2_Å": 2.38, "bonded": "Cl to 1 Mo and 1 Si"}, "after": {"eV_against_the_top_on_the_structures_mesh": -1.72, "parting_Cl1–Si2_Å": 3.63, "bonded": "Cl to 1 Mo and 1 Si; Si to 1 Si"}}, "at_the_top": {"bonds_to_the_slab_Å": {"Cl1–Si(s)": [2.61], "Cl1–Mo(s)": [2.64]}, "own_bonds_Å": {"Cl1–Si2": 2.38, "Si2–Br3": 2.25, "Si2–Br4": 2.24, "Si2–Br5": 2.27}, "bader_charge_e": -0.42, "bader_charges_e": {"Cl1": -0.6, "Si2": 1.98, "Br3": -0.61, "Br4": -0.61, "Br5": -0.59}, "work_function_eV": {"clean": 5.07, "with_it": 5.16}, "d_band_centre_of_the_bonded_atoms_when_clean_eV": -0.1, "largest_move_of_a_slab_atom_Å": 0.87, "wavenumbers_cm-1": "95i 12 17 27 44 49 62 88 103 139 149 186 323 404 425", "structure_Å": "Cl1 0.00 0.00 1.24; Si2 1.84 0.04 2.75; Br3 2.21 -2.15 3.10; Br4 0.72 0.85 4.51; Br5 3.83 1.14 2.74; Mo(s) 0.60 0.85 -1.19; Si(s) -2.29 -0.75 0.24"}}, "notes": ["SiBr3Cl* is taken as it lands from the gas, with no full bond from its Si to the slab. A form with one may be much lower, and may be the one in which it lands on another face.", "In RPBE the reactant lies above the free molecule at this structure, so that method's rates here mean little."], "doubts": ["Some of these results are doubtful; see the notes after them."], "notes_on_the_results": {"doubts": ["SiBr3* moves an atom of the slab by 1.1 Å, so it doesn't simply lie on the face as that was cut.", "The top moves an atom of the slab by 0.87 Å, so it doesn't simply lie on the face as that was cut."]}, "run_times": ["a search for a fragment's poses with the learned potential PET-MAD (65 atoms): 687 s on 16 vCPUs (Intel Xeon).", "a search for a step's saddles with the learned potential PET-MAD (65 atoms): 1,727 s on 16 vCPUs (AMD EPYC).", "rev-vdW-DF2 search for a saddle and its ends in our DFT code, with the learned potential PET-MAD choosing the steps, 2 runs (65 atoms): 280 to 633 s each on 16 vCPUs (AMD EPYC, Intel Xeon).", "rev-vdW-DF2 relaxation of a slab in our DFT code (60 atoms): 35 s on 16 vCPUs (Intel Xeon).", "rev-vdW-DF2 single point on a slab in our DFT code, with a search for lower electronic states, 3 runs (60 to 65 atoms): 21 to 293 s each on 16 vCPUs (AMD EPYC, Intel Xeon).", "r²SCAN+rVV10 single point on a slab in our DFT code, with a search for lower electronic states, 2 runs (60 to 65 atoms): 94 to 176 s each on 16 vCPUs (Intel Xeon).", "optB88-vdW single point on a slab in our DFT code, with a search for lower electronic states, 2 runs (60 to 65 atoms): 33 to 38 s each on 16 vCPUs (AMD EPYC, Intel Xeon).", "RPBE single point on a slab in our DFT code, with a search for lower electronic states, 2 runs (60 to 65 atoms): 31 to 33 s each on 16 vCPUs (AMD EPYC, Intel Xeon).", "searches for saddles and their ends with a learned potential, and not DFT (65 atoms): 25 s on one shared H100.", "rev-vdW-DF2 force constants of an adsorbate by finite differences in our DFT code (65 atoms): 230 s on 16 vCPUs (Intel Xeon)."]}